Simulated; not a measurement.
{"formula": "RbBeTiSe3", "space_group": "P2_1/m", "property": "Bader charges", "method": {"name": "r²SCAN+rVV10, with Bader's analysis of the density", "program": "our DFT code", "known_error": "In our tests on over 100 crystals, our DFT code's and VASP's mean charges of an element differed by 0.01 e in the median, and by about 0.3 e at most, in perchlorates, where our DFT code's match a calculation with all the electrons."}, "notes": ["Sites are numbered by element in the order of the structure's list, and are given only where an element's atoms differ by 0.05 e or more.", "A Bader charge is not an oxidation state: in a salt it's usually smaller, and in an alloy it also counts how the atoms share the space.", "Our own script averages the atoms' charges, and gives any maximum of the density on a bond between two like atoms of a non-metal or metalloid to those atoms.", "Electrons between the atoms, as in an electride, count as an atom's unless the density has a maximum there.", "The remaining notes are on the crystal's structure and ground state.", "r²SCAN+rVV10 can give a metal moments that are too large, or that the real one lacks, and can choose the wrong order."], "caution": "The crystal's structure or ground state is in some doubt; see the notes after the results.", "structure": {"cell": {"a": 9.122, "b": 3.729, "c": 9.365, "beta": 113.92}, "sites": [["Rb", "2e", 0.2049, 0.25, 0.2415], ["Be", "2e", 0.0823, 0.25, 0.6045], ["Ti", "2e", 0.6477, 0.25, 0.1239], ["Se", "2e", 0.1399, 0.25, 0.8565], ["Se", "2e", 0.5232, 0.25, 0.8293], ["Se", "2e", 0.8121, 0.25, 0.4569]], "relaxed_in": "r²SCAN+rVV10", "starting_structure": "a calculated one from the Alexandria database"}, "values": {"mean_charges_e": {"Rb": 0.81, "Be": 1.64, "Ti": 1.61, "Se": -1.35}, "charges_of_unlike_sites_e": {"Se1": -1.34, "Se2": -1.14, "Se3": -1.58}, "mean_basin_volumes_Å3": {"Rb": 26.9, "Be": 2.3, "Ti": 10.6, "Se": 34.0}}, "ground_state": {"method": "r²SCAN+rVV10", "program": "our DFT code", "energy_above_hull_meV_per_atom": 8, "magnetic_order": "ferromagnetic", "kind_of_order_is_decided_in_this_method": false}, "notes_on_the_results": {"notes": ["The basins leave out 3% of the cell, where the density is under 0.001 electrons per bohr³.", "The remaining notes are on the crystal's structure and ground state.", "The magnetic order is undecided, since the lowest states are too close to rank with confidence.", "The ground state's bands, in r²SCAN+rVV10, touch or overlap only slightly, and that functional can close a real gap."]}, "run_times": {"this_property": ["Our DFT code, r²SCAN+rVV10 single point with Bader charges (12 atoms, 320 k-points, spin-polarised): 2.1 min on 16 vCPUs (Intel Xeon)."]}}